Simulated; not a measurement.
{"formula": "CsLiMnCl6", "space_group": "P312", "property": "refractive index and optical absorption", "method": {"name": "r²SCAN+U+rVV10 by independent particles, moved to HSE06's gap, without excitons, local fields, phonons or spin–orbit coupling", "program": "dft", "known_error": "We have no test on magnets, and in our tests on 54 other crystals with direct gaps over 1.2 eV, it missed the refractive index measured below the gap by 3% on average."}, "notes": ["In a magnet one shift for all transitions is crude, and those within an ion's own shell, which colour many such crystals, are missing.", "The onsets share the error of HSE06's gap. In our tests on 44 magnetic insulators of 3d metals, HSE06 missed the measured gap, mostly an edge of absorption, by 0.7 eV on average, and was usually too wide.", "Coordinates of k are in the reciprocal axes of the conventional cell.", "The remaining notes are on the crystal's structure and ground state.", "In our tests on five chlorides and bromides, the gap in r²SCAN with a U was up to 1.5 eV too narrow.", "r²SCAN+U+rVV10 can choose the wrong magnetic order, or give one to a crystal that really has none."], "caution": "The crystal's structure or ground state is in some doubt; see the notes after the results.", "structure": {"cell": {"a": 6.247, "c": 7.719}, "sites": [["Cs", "1a", 0, 0, 0], ["Li", "1d", "1/3", "2/3", 0.5], ["Mn", "1f", "2/3", "1/3", 0.5], ["Cl", "6l", 0.3772, 0.0259, 0.6723]], "relaxed_in": "r²SCAN+U+rVV10 (U = 1.7 eV on Mn)", "starting_structure": "a calculated one from the Alexandria database"}, "values": {"refractive_index_at_long_wavelengths": 1.88, "electronic_permittivity": 3.54, "refractive_index_at_589_nm": 2.09, "refractive_index_at_589_nm_by_polarisation": {"across c": 2.11, "along c": 2.03}, "birefringence_at_long_wavelengths": 0.031, "birefringence_at_589_nm": 0.079, "abbe_number": null, "onset_of_direct_absorption_at_1_per_μm_eV": 2.41, "onset_above_band_gap_eV": 0.13, "onset_of_direct_absorption_at_10_per_μm_eV": 2.55, "direct_absorption_at_589_nm_per_μm": 0, "efficiency_of_an_ideal_solar_cell_0.5_μm_thick_by_direct_absorption_percent": 13.4}, "ground_state": {"method": "r²SCAN+U+rVV10", "program": "dft", "energy_above_hull_meV_per_atom": 72, "magnetic_order": "ferromagnetic", "kind_of_order_is_decided_in_this_method": false}, "notes_on_the_results": {"notes": ["Every transition is moved up by 0.96 eV, which makes the least direct gap 2.39 eV, as in HSE06. The band gap in HSE06 is 2.29 eV, and without phonons nothing is absorbed between the two.", "The transition across r²SCAN+U+rVV10's least direct gap, at a point near k = (0.65, −0.33, 0.01), is weak: its Kane energy 2|p|²/m is 0.01 eV, as a mean over polarisations (0.02 across c and 0.00 along c). The first transition at that point whose mean Kane energy is 1 eV or more lies 2.50 eV higher.", "The polarisations' onsets lie close together: their spread, from where one reaches 1 per μm to where all do, is 0.04 eV.", "Up to 9 eV, the mean ε₂, smoothed by 0.1 eV, has 5 peaks, of which the lowest in energy and the most prominent are 2.5 at 2.7 eV, 2.4 at 3.2 eV, 6.6 at 4.9 eV and 1.7 at 7.2 eV.", "The mean index rises by 0.6221 from 656 to 486 nm, for an Abbe number of 1.7, which doesn't count, since the crystal absorbs at or near those wavelengths.", "Sunlight (AM1.5G) offers 9.2 mA/cm² above the band gap of 2.29 eV, of which a film 500 nm thick on a mirror, with no reflection at its front, absorbs 7.4 by direct transitions. With only the radiative loss of a perfect absorber with that gap, a film's efficiency would be 13.4%.", "The remaining notes are on the crystal's structure and ground state.", "The magnetic order is undecided, since the lowest states are too close to rank with confidence."]}, "run_times": {"this_property": ["HSE06 single point with band energies (9 atoms, 48 k-points, bands at 7 k-points, spin-polarised): 98 s on 16 vCPUs (Intel Xeon).", "r²SCAN+U+rVV10 single point with independent-particle optics (9 atoms, 192 k-points, 88 bands, k·p interpolation between the k-points, spin-polarised): 41 s on 16 vCPUs (Intel Xeon).", "r²SCAN+U+rVV10 single point with independent-particle optics (9 atoms, 192 k-points, 1 k-point for the optics, 20 empty bands, spin-polarised): 61 s on 16 vCPUs (Intel Xeon).", "Together these used 53 vCPU-minutes."]}}